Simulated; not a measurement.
{"formula": "TaV2Pt", "space_group": "Ama2", "property": "electric field gradients and quadrupole couplings", "method": {"name": "r²SCAN", "program": "dft", "known_error": "These runs use the DFT code's usual PAW data, as the ground state did."}, "notes": ["The gradients are for atoms at rest. Vzz is the tensor's principal value of largest size. A coupling is the size of eQVzz/h, for the isotope's tabulated quadrupole moment Q (Stone, IAEA, INDC(NDS)-0833, 2021). A site's number counts its element's sites in the structure's order.", "Spin–orbit coupling is left out, which can move the gradients at and beside Ta and Pt. In our tests it moved some heavy elements' by next to nothing, and Bi's in Bi₂Se₃ by over half.", "We haven't compared a gradient at Pt with measurement, so the known error doesn't cover it.", "The gradients are those of the magnetic state, whose order, uneven filling of the orbitals or slight distortion can give a site a gradient or an asymmetry that the structure's symmetry forbids. Where it makes a site's atoms differ, the largest is given. An NQR line leaves out the hyperfine field of that order, which would split it.", "The remaining notes are on the crystal's structure and ground state.", "r²SCAN can give a metal moments that are too large, or that the real one lacks, and can choose the wrong order."], "caution": "Some of these results are doubtful; see the notes after them.", "structure": {"cell": {"a": 4.92, "b": 7.016, "c": 6.987}, "sites": [["Ta", "4b", 0.25, 0.1288, 0], ["V", "4a", 0, 0, 0.3823], ["V", "4b", 0.25, 0.3808, 0.2499], ["Pt", "4b", 0.25, 0.2491, 0.6264]], "relaxed_in": "r²SCAN", "starting_structure": "a calculated one from the Open Quantum Materials Database"}, "values": {"sites": {"Ta": {"Vzz_1e21_V_per_m2": 15.7, "asymmetry": 0.42, "isotope": "181Ta", "quadrupole_coupling_size_MHz": 1201, "highest_NQR_line_MHz": 253}, "V1": {"Vzz_1e21_V_per_m2": 0.74, "asymmetry": 0.6, "isotope": "51V", "quadrupole_coupling_size_MHz": 0.936, "highest_NQR_line_MHz": 0.193}, "V2": {"Vzz_1e21_V_per_m2": 0.87, "asymmetry": 0.6, "isotope": "51V", "quadrupole_coupling_size_MHz": 1.09, "highest_NQR_line_MHz": 0.226}, "Pt": {"Vzz_1e21_V_per_m2": -3.74, "asymmetry": 0.24, "Vzz_axis": "at 27° to its shortest bond (to V)"}}}, "ground_state": {"method": "r²SCAN", "program": "dft", "energy_above_hull_meV_per_atom": 7, "magnetic_order": "antiferromagnetic"}, "notes_on_the_results": {"notes": ["By Löwdin's projections in the DFT code, Pt's d orbitals hold 8.77 electrons, and dxy + dx²−y² − (dxz + dyz)/2 − dz² is 0.00, with z along the axis of Vzz. These counts move charge from anions to cations, so they compare only between sites with like neighbours, and to about 0.03 electron. A positive imbalance makes Vzz more positive, but uneven p orbitals, which aren't counted, often outweigh it.", "The gradient at Pt is what is left of large parts that cancel.", "At Ta, V1 and V2, a coarser mesh of k-points may change the gradient by up to a quarter, or by 0.04 × 10²¹ V/m² where it is small."]}, "run_times": {"this_property": ["r²SCAN single point with electric field gradients (8 atoms, 3,168 k-points, spin-polarised): 7.8 min on 16 vCPUs (Intel Xeon).", "r²SCAN single point with electric field gradients on a coarser k-mesh as a check (8 atoms, 1,458 k-points, spin-polarised): 3.2 min on 16 vCPUs (Intel Xeon).", "r²SCAN single point (8 atoms, 700 k-points, spin-polarised): 91 s on 16 vCPUs (AMD EPYC).", "Together these used 3.3 vCPU-hours."]}}